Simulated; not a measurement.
{"formula": "YNi2B2C", "space_group": "I4/mmm", "property": "the elastic constants, and the bulk, shear and Young's moduli", "method": {"name": "small strains, starting from the crystal as relaxed in PBEsol", "program": "our DFT code", "run_in": "PBEsol", "as_run": ["Our DFT code strained the relaxed crystal, in PBEsol."], "in_general": "The cell is strained slightly along each independent direction, its atoms are relaxed, and the elastic constants are read from the stresses, in the ground state's own method and magnetic order. The moduli are Hill's means for a dense polycrystal at 0 K. They say how a perfect crystal gives at first, and nothing of when it yields or breaks. Our DFT code, VASP or ABINIT gives the forces and stresses, and our own scripts fit the constants to them. Outside our DFT code they also relax the atoms, and they correct VASP's stress for its cutoff."}, "notes": ["Our DFT code strained the relaxed crystal, in PBEsol."], "values": {"bulk_modulus_in_GPa": 200, "shear_modulus_in_GPa": 80, "Young's_modulus_in_GPa": 211}, "structure": {"cell": {"a": 3.503, "c": 10.319}, "sites": [["Y", "2a", 0, 0, 0], ["Ni", "4d", 0, 0.5, 0.25], ["B", "4e", 0, 0, 0.3553], ["C", "2b", 0, 0, 0.5]], "relaxed_in": "PBEsol", "starting_structure": "a calculated one from the Materials Project"}, "notes_on_the_results": {"notes": ["Elastic constants in GPa (atoms relaxed under strains of about 2%, x along a and y in the plane of a and b): C₁₁ = 303, C₁₂ = 151, C₁₃ = 151, C₃₃ = 289, C₄₄ = 64.3, C₆₆ = 139.", "A polycrystal, by Hill's mean: bulk modulus 200 GPa, shear modulus 79.7 GPa, Young's modulus 211 GPa, Poisson's ratio 0.32."]}, "run_times": {"this_calculation": ["Our DFT code, PBEsol relaxation in a fixed cell for the elastic constants, 4 runs (6 atoms, 19×19×19 k-mesh, 4 steps): 30 to 69 s each on 16 vCPUs, summing to 3.2 min."]}}